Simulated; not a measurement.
{"formula": "Y4MgRh", "space_group": "F-43m", "property": "relaxed structure and formation energy", "method": {"name": "r²SCAN", "program": "dft", "known_error": "On alloys and other crystals with few anions or none in our tests, it missed measured formation enthalpies by 0.05 eV per atom and volumes by 1.5% on average. Its competing phases and elements may have used any of our builds. Put on one zero, their energies agreed within 0.13 meV per atom in nine of ten, but about one magnetic run in fifty ended in another state."}, "notes": ["A learned potential took the relaxation's first steps, and DFT finished it. No distortion of lower symmetry was looked for, except any that an order of spins or orbitals brings, so the crystal may be unstable against one.", "The hull is built from a list of measured and predicted phases of these elements, in the same method. Most of those were relaxed by a learned potential and then loosely by DFT, which in a few left the potential's cell as it was.", "In our tests the cohesive energies of 22 transition metals missed by 0.4 eV per atom on average, and a compound carries its elements' errors in proportion.", "The states at the Fermi level are averaged over about 0.1 eV.", "A label such as Y1 counts that element's sites, in the structure's order.", "The formation energy is relative to hcp Y (ferromagnetic in r²SCAN, unlike the real metal; the moments lower that metal by about 40 meV per Y atom), hcp Mg and fcc Rh.", "Our list of phases has no other structure of this formula, so none was compared.", "The relaxed crystal is itself among the listed phases, one from the Materials Project."], "caution": "Some of these results are doubtful; see the notes after them.", "structure": {"cell": {"a": 13.79}, "sites": [["Y", "16e", 0.0957, 0.0957, 0.0957], ["Y", "24f", 0.314, 0, 0], ["Y", "24g", 0.5622, 0.25, 0.25], ["Mg", "16e", 0.3289, 0.3289, 0.3289], ["Rh", "16e", 0.8912, 0.8912, 0.8912]], "relaxed_in": "r²SCAN", "before_relaxation": {"source": "a calculated one from the Materials Project", "space_group": "F-43m", "cell": {"a": 13.791}, "sites": [["Y", "16e", 0.0958, 0.0958, 0.0958], ["Y", "24f", 0.3139, 0, 0], ["Y", "24g", 0.5621, 0.25, 0.25], ["Mg", "16e", 0.329, 0.329, 0.329], ["Rh", "16e", 0.8914, 0.8914, 0.8914]]}}, "values": {"formation_energy_eV_per_atom": -0.4, "energy_above_hull_meV_per_atom": 0, "cohesive_energy_eV_per_atom": 4.34, "band_gap_eV": 0.0, "states_at_fermi_level_per_eV_per_atom": 0.87, "unenhanced_sommerfeld_coefficient_mJ_per_K2_per_mol_of_atoms": 2.05, "density_g_per_cm3": 4.89, "volume_Å3_per_atom": 27.32, "magnetic_order": "ferromagnetic", "kind_of_order_is_decided_in_this_method": false, "net_moment_μB_per_formula_unit": 0.58, "dimensions_of_bonding": 3, "is_polar": false, "nearest_neighbours_Å": {"Y–Rh": 2.83, "Mg–Mg": 3.08, "Y–Mg": 3.34}, "neighbours": {"Y1": "3 Rh at 2.83 Å, 3 Mg at 3.54 Å and 3 Y at 3.54 Å", "Y2": "2 Mg at 3.34 Å, 2 Rh at 3.54 Å and 10 Y (2 at 3.54, 4 at 3.63 and 4 at 3.66 Å)", "Y3": "2 Rh at 2.83 Å (154° apart), 2 Mg at 3.57 Å and 10 Y (8 at 3.66 and 2 at 3.71 Å)", "Mg": "3 Mg at 3.08 Å and 9 Y (3 at 3.34, 3 at 3.54 and 3 at 3.57 Å) [icosahedron]", "Rh": "9 Y (6 at 2.83 and 3 at 3.54 Å)"}, "lowest_mixture_of_other_formulas": [{"formula": "Y3Rh", "space_group": "Pnma", "share_of_atoms": 0.667, "formation_energy_eV_per_atom": -0.52, "structure_is_from": "the Materials Project"}, {"formula": "YMg", "space_group": "Pm-3m", "share_of_atoms": 0.333, "formation_energy_eV_per_atom": -0.112, "structure_is_from": "the Materials Project"}], "energy_above_that_mixture_meV_per_atom": -16}, "notes_on_the_results": {"notes": ["The magnetic order is undecided, since the lowest states are too close to rank with confidence. DFT often gives a metal weak moments that the real one lacks, so this one's may not be real."]}, "run_times": {"relaxation_and_ground_state": ["The learned potential PET-MAD, first guess at the structure, which DFT may not use (24 atoms): 12 s on 4 vCPUs (AMD EPYC).", "r²SCAN single point, 3 runs (24 atoms): from 24 s (4×4×4 k-mesh, light settings) to 52 s (16 k-points, spin-polarised) on 4 vCPUs (Intel Xeon), summing to 1.9 min.", "r²SCAN single point, 12 runs (spin-polarised): from 15 s (24 atoms, 4×4×4 k-mesh, light settings) to 74 s (24 atoms, 5×5×5 k-mesh) on 16 vCPUs, summing to 7.7 min.", "r²SCAN relaxation (24 atoms, 4×4×4 k-mesh, spin-polarised, 4 steps): 28 s on 16 vCPUs (AMD EPYC).", "r²SCAN single point with band energies (24 atoms, 5×5×5 k-mesh, bands at 32 k-points, spin-polarised): 46 s on 16 vCPUs (AMD EPYC).", "Together these used 2.5 vCPU-hours."]}}